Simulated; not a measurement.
{"formula": "Ca3PbH2", "space_group": "Cmcm", "property": "orbital make-up of the electronic states", "method": {"name": "r²SCAN, with Löwdin's projections of the states", "program": "our DFT code", "known_error": "In our tests on 61 crystals, our DFT code and VASP agreed within 0.05 eV on a centre and 1 point on a share nine times in ten, but another choice of orbitals often changes a share by 10 to 60% of itself, and typically moves a centre by 0.1 eV, or by 0.3 for an early metal's d and 0.7 for a metal's p."}, "notes": ["Our DFT code projects the states on free atoms' orbitals, made orthogonal by Löwdin's method, and our own script averages over energy, so counts and shares are approximate.", "A shell's centre is the mean energy of the middle 80% of its filled states, over all its element's atoms, and its marks are the means around their 10% and 90% points. Its count includes its share of the bonds, so a formally empty shell has one too.", "Energies are from the valence-band top, and states are counted down to −12 eV, or −17 for Pb 6s and Pb 6p. A shell may have gaps between its marks, so its centre is a mean and needn't be a level. Weight in a distant band can pull a mark far out, and the centre too.", "The shares of the highest filled and the lowest empty state are means over any states that are degenerate with them. Those within 0.3 eV can differ, since a flatter band nearby can outweigh that state.", "The rest of the states lies in shells that aren't named, such as most elements' outer s, or in no orbital, as between the atoms. Most metals' empty p shells aren't projected on, so their neighbours' counts and shares take in part of that weight.", "The empty d shell of Ca is projected on for the shares, and not for the counts.", "The d shell of Ca is wide enough to take in part of the neighbours' states, so its weight in the filled states can be too high.", "These states are calculated without spin–orbit coupling, which would split Pb 6p, and could mix or swap the make-up of the band edges.", "The remaining notes are on the crystal's structure and ground state.", "The ground state's two gaps alone don't show whether spin–orbit coupling has inverted the bands.", "Without spin–orbit coupling, the gap in r²SCAN of a compound of Pb, Bi or Po can be far wider than the real one, as it is in PbTe and Bi₂Te₃.", "With spin–orbit coupling a gap in r²SCAN is usually too narrow, unless the bands are inverted, so it needn't be nearer the real one than the gap without."], "values": {"filled_shells": {"Pb 6s": {"electrons_per_atom": 1.8, "centre_eV": -7.88, "lower_mark_eV": -8.1, "upper_mark_eV": -7.1}, "Pb 6p": {"electrons_per_atom": 4.5, "centre_eV": -0.97, "lower_mark_eV": -1.8, "upper_mark_eV": -0.3}, "H 1s": {"electrons_per_atom": 1.7, "centre_eV": -4.22, "lower_mark_eV": -5.4, "upper_mark_eV": -2.8}}, "shares_within_0.3_eV_of_the_valence_band_top_percent": {"Pb 6p": 59, "Ca 3d": 35, "H 1s": 2, "the rest": 3}, "shares_within_0.3_eV_of_the_conduction_band_bottom_percent": {"Ca 3d": 76, "Pb 6p": 3, "H 1s": 1, "the rest": 20}, "shares_of_the_highest_filled_state_percent": {"Pb 6p": 63, "Ca 3d": 28, "H 1s": 5, "the rest": 4}, "shares_of_the_lowest_empty_state_percent": {"Ca 3d": 77, "the rest": 23}}, "structure": {"cell": {"a": 8.887, "b": 11.415, "c": 5.265}, "sites": [["Ca", "4c", 0, 0.1084, 0.25], ["Ca", "8g", 0.2033, 0.3893, 0.25], ["Pb", "4c", 0, 0.6929, 0.25], ["H", "8e", 0.1515, 0, 0]], "relaxed_in": "r²SCAN", "starting_structure": "a measured one from the Crystallography Open Database"}, "ground_state": {"method": "r²SCAN", "program": "our DFT code", "energy_above_hull_meV_per_atom": 0, "magnetic_order": "none"}, "run_times": {"this_property": ["Our DFT code, r²SCAN single point with density of states, 2 runs (12 atoms, 96 k-points, 704-point k-mesh for the density of states): 14 to 16 s each on 16 vCPUs (AMD EPYC).", "Of these, the runs added for the analysis of the shells (methods run: r²SCAN) used 3.7 vCPU-minutes.", "Of these, the runs added for the analysis of the band edges (methods run: r²SCAN) used 4.3 vCPU-minutes.", "A calculation may also rest on runs that weren't added for it."]}}